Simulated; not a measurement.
{"formula": "WMo2Te2Se4", "space_group": "P3m1", "property": "point defect", "of": {"defect": "Te vacancy", "site": ["Te", "1a", 0, 0, 0.5813]}, "method": {"name": "HSE06 supercell at one k-point, with the atoms held where r²SCAN+rVV10 left them after a search in PBEsol, and corrected for its size", "program": "VASP 6.6.1, with our DFT code for the band gap and the permittivities, and pydefect 0.10.1 for the correction", "known_error": "Seven anion vacancies' levels were 0.5 eV from measured ones on average."}, "notes": ["The remaining notes are on the crystal's structure and ground state.", "Without spin–orbit coupling, a narrow gap in r²SCAN+rVV10 of a compound of Sb, Te, Hg or Tl can be too wide as well as too narrow."], "caution": "Some of these results are doubtful; see the notes after them.", "values": {"host_band_gap_eV": 0.86, "stable_charges": [0], "further_charges_may_be_stable": true, "transition_levels": []}, "structure": {"cell": {"a": 3.375, "c": 20.897}, "sites": [["W", "1a", 0, 0, 0], ["Mo", "1b", "1/3", "2/3", 0.3109], ["Mo", "1b", "1/3", "2/3", 0.6703], ["Te", "1a", 0, 0, 0.5813], ["Te", "1a", 0, 0, 0.7593], ["Se", "1a", 0, 0, 0.2327], ["Se", "1a", 0, 0, 0.3891], ["Se", "1b", "1/3", "2/3", 0.0784], ["Se", "1b", "1/3", "2/3", 0.9215]], "relaxed_in": "r²SCAN+rVV10", "starting_structure": "a calculated one from the Alexandria database"}, "ground_state": {"method": "r²SCAN+rVV10", "program": "our DFT code", "energy_above_hull_meV_per_atom": 39, "magnetic_order": "none"}, "notes_on_the_results": {"notes": ["Charges from +2 to 0 were calculated, in a supercell of 81 atoms whose images lie 10.1 Å apart. There, at one mean-value k-point, away from Γ, VASP relaxed six defect structures with PBEsol, and then, with r²SCAN+rVV10, the best at each charge that the defect held. A relaxation stops, often at its first step in the second functional, once it is predicted to gain under 4 meV more in the first or 8 meV in the second, and that gain is counted. One that runs out of steps may have up to 50 meV left. The size correction (after Kumagai and Oba) uses a static permittivity taken as 6.2 to 17.3 by axis. In our DFT code's perturbation theory with r²SCAN a polar vibration is too near zero in frequency to fix the permittivity, and that vibration is taken as real and very soft. Of two sites it is on the one that is lowest at a charge of +2, by 0.07 eV in PBEsol. Its other charges were started only there, and on another site its levels may differ.", "VASP then ran HSE06 on two of the defect's structures and on the perfect cell, with the atoms held. Those are the states that were stable in r²SCAN or might become so, and the hybrid hasn't tested any other charge. The valence-band top is the perfect cell's highest level, moved by r²SCAN's step from its k-point to the true top, and the gap of 0.9 eV is HSE06's by our DFT code. These values leave out spin–orbit coupling, which narrows the ground state's gap by 0.05 eV.", "The defect is neutral at every Fermi level, with no level found in the gap. No positive state was found to be stable in the gap. No negative state was found to be stable in the gap.", "Counting from the valence-band top, the study from r²SCAN+rVV10's energies, in the same gap, has no level in the gap.", "At a charge of 0, its 3 nearest Mo (at first 2.69 Å away) move about 0.05 Å inwards.", "In HSE06 some of the charge is in a band at a charge of +1, so that state is left out.", "No run was made at a negative charge, since the search stops where PBEsol shows no level of the defect's own for more electrons, so such a state isn't ruled out."]}, "run_times": {"this_property": ["Our DFT code, r²SCAN single point, 2 runs (9 atoms): 12 s (98 k-points) and 15 s (242 k-points) on 4 vCPUs (AMD EPYC).", "Our DFT code, r²SCAN single point with band energies, 3 runs (9 atoms, 144 k-points): from 14 s (bands at 25 k-points) to 32 s (bands at 102 k-points) on 4 vCPUs, summing to 68 s.", "Our DFT code, HSE06 single point with band energies (9 atoms, 144 k-points, bands at 4 k-points): 3.8 min on 16 vCPUs (Intel Xeon).", "Our DFT code, HSE06 single point (9 atoms, 144 k-points): 1.9 min on 16 vCPUs (Intel Xeon).", "Our DFT code, r²SCAN DFPT Γ-point phonons, permittivity and Born charges with their ground state (9 atoms, 242 k-points, 1,296-point k-mesh for the field's response in a reduced basis): 17 min on 16 vCPUs (Intel Xeon).", "pydefect, finite-size charge corrections, 6 runs: 2 to 4 s each on 4 vCPUs (AMD EPYC), summing to 18 s.", "Its runs, timed or not, include those on the perfect crystal, and the semilocal search for the defect's structures."]}}